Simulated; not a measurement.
{"title": "Co-reactant's ligand exchange, on α-cristobalite SiO₂(101) with 4.9 single silanols per nm²: first SnMe₄ binds at O–H and loses Me as CH₄; and in this step NH₃ replaces the grafted group's Me with NH₂, releasing CH₄", "sort": "co-reactant's ligand exchange", "process": "Steps of this sort occur in a co-reactant's half-cycle of atomic layer deposition. These molecules and this surface are one of many combinations that were calculated for comparison, and need not be a working process.", "equation": "O–SnMe₃* + NH₃ → O–SnMe₂(NH₂)* + CH₄", "notation": "A star marks what is bound to the surface. The atoms before a grafted atom count the surface's hydrogens that its ligands have taken, and it may be bonded to more. Me is methyl.", "surface": "α-cristobalite SiO₂(101) with 4.9 single silanols per nm², carrying the product of O–H* + SnMe₄ → O–SnMe₃* + CH₄. Its Sn atom is bonded to one O of the face's own", "molecules": ["SnMe₄, tetramethyltin", "NH₃, ammonia", "CH₄, methane"], "series": [{"series": "on α-cristobalite SiO₂(101) with 4.9 single silanols per nm²: first MMe₄ binds at O–H and loses Me as CH₄; and in this step NH₃ replaces the grafted group's Me with NH₂, releasing CH₄", "what_changes": "the central atom M", "here": "Sn"}, {"series": "on α-cristobalite SiO₂(101) with 4.9 single silanols per nm²: first SnL₄ binds at O–H and loses L as HL; and in this step NH₃ replaces the grafted group's L with NH₂, releasing HL", "what_changes": "the ligand L", "here": "Me"}, {"series": "on α-cristobalite SiO₂(101) with 4.9 single silanols per nm²: first SnMe₄ binds at O–H and loses Me as CH₄; and in this step HY replaces the grafted group's Me with Y, releasing CH₄", "what_changes": "the molecule HY", "here": "NH₃"}], "method": {"slab": "The slab was cut from the bulk crystal, with two sheets of tetrahedra. Its lowest layers are held at the bulk's places, and their cut bonds are capped with H. Its top was annealed with the learned potential PET-MAD-S 1.6, and r²SCAN+rVV10 then chose among several forms. The cell has r²SCAN+rVV10's own lattice constants. For this record DFT relaxed all but the 40 held atoms of the slab's 124 (SnSi₃₂C₃H₂₄O₆₄), in a periodic cell of 12.86 by 12.86 Å at 99° (1.63 nm²) that is 27.5 Å high. Any DFT that went into making the slab beforehand, as for its lattice constants, was done in our DFT code, another plane-wave PAW code.", "dft": "Plane-wave PAW DFT in VASP 6.6.1, with a cutoff of 500 eV, the Γ point alone, Gaussian smearing of 0.01 eV and a dipole correction. Each gas is one molecule in a box, at the same cutoff. The PAW datasets are VASP's C_GW_new, H_GW, N_GW_new, O_GW_new, Si and Sn_d, whose projectors are applied in real space on slabs. Structures were converged on r²SCAN+rVV10's own forces, to 0.03 eV/Å unless a doubt says otherwise, by our optimiser, in which a learned potential only chooses the next point. Each energy is then a single point from a fresh start, with its total moment held at a whole number. Where a closed shell on a slab had orbitals that polarise easily, or a narrow gap, a start with opposed moments was tried too, and a triplet if that won, if the gap was narrow or, in r²SCAN+rVV10, if one atom had filled and empty levels close together. A molecule with a small gap was tried at other total moments. Other methods began from r²SCAN+rVV10's moments, and on a slab kept an open shell's total. The lowest state is given, and that search can miss a lower one. The values in HSE06-D3(BJ), rev-vdW-DF2 and RPBE are such single points on r²SCAN+rVV10's structures, and not those methods' own minima or saddles. RPBE has no dispersion term, so can put a state that dispersion binds, as it does a large adsorbed molecule, far too high. Short launches in RPBE start each run, seed its spins, and print the charges of r²SCAN+rVV10's orbitals, which they then hold still. Their energies and forces, of which VASP can warn, aren't used.", "search": "Paths were searched with the potential PET-MAD (PET-MAD-S 1.6, learned from r²SCAN without spin), with D3(BJ) added. From 9 choices of reacting atoms it relaxed 209 poses with the bonds half made, tried to climb from 32 of them to saddles, and drove the bonds from 20 other starts, and found 45 paths, repeats included. The choices were of these sorts: at the grafted Sn, with the molecule's hydrogen going straight to the Me; at the grafted Sn, with the molecule's proton passed on by an OH bonded to one Si. A second learned potential made 166 further searches for saddles and relaxed 200 poses of the adsorbed gas. 8 of the lowest paths were then tried in DFT. The record gives one that runs downhill from the gas if there is one, and otherwise the lowest, preferring those without side reactions. Each saddle has a negative curvature in DFT, and was followed down on both sides. A lower path, or another reaction altogether, may exist. Any barrier between the gas and the path's start wasn't searched for in DFT.", "clusters": "A value “on a cluster” is the slab's in HSE06-D3(BJ), plus the named method's less HSE06-D3(BJ)'s on C3H17NO2SiSn, which is cut from each structure around the reacting atoms, with H on its 4 cut bonds. A gas is its own cluster. Those runs are PySCF's, all-electron and scalar-relativistic (X2C), with density fitting and no counterpoise correction. The functionals are in x2c-TZVPPall with added diffuse functions, and the VV10 and rVV10 terms are evaluated on densities that were converged without them. CCSD(T) is on restricted Hartree–Fock orbitals in x2c-TZVPPall, with a frozen core, and without the empty natural orbitals that MP2 and HSE06 hardly fill. MP2 adds those orbitals and the step to x2c-QZVPPall with diffuse functions, without extrapolating. Whatever the cluster leaves out, such as most of a molecule's binding by dispersion, stays the hybrid's. As a test of the cut, the change from r²SCAN+rVV10 to HSE06-D3(BJ) in the barrier differs by 0.02 eV between cluster and slab, or 1% of that value. In six other cases, ωB97M-V's values on a cluster lay a mean 0.07 eV (6%) from its values on the whole slab in our DFT code, mostly binding more, and 0.19 eV (25%) for one adsorption.", "zero_point_terms": "They are harmonic, from the vibrations of 15 atoms at and around the reacting bonds, with all the others held. Each is for r²SCAN+rVV10's own states, and needn't suit a method whose value is between others. DFT's are from central differences of 0.03 Å, which soften the turning of an X–H, so that a free H₂'s or HF's reads up to about 200i cm⁻¹. "}, "known_errors": ["This sort of step missed our check against measurements. Against 4 measured apparent activation energies, of silanes with silica's OH and of water with Al–CH₃, with zero-point terms added, r²SCAN+rVV10 was off by 0.27 eV on average (31% of their mean size), and too low in 2. On the same structures the error was 0.26 eV (30%) in HSE06-D3(BJ), 0.28 eV (33%) in rev-vdW-DF2, 0.48 eV (56%) in RPBE. Of 5 differences over 0.3 eV between those cases, r²SCAN+rVV10 had the right sign in 3, and was off by 0.45 eV (55%) on average. One reference was measured in supercritical CO₂, and one is our slope through two measured rates. No barrier of a metal precursor, or on a nitride, was checked. As a rough test of energies, one molecule's ligand exchanges in r²SCAN+rVV10 released this share of a whole cycle's measured heat, which includes the film's condensation: 72% for Al₂O₃. These checks, and any counts of repeated searches, are from calculations in our DFT code, another code. On our DFT code's structures for 81 cases, VASP's barriers and energies differed from that code's by a mean 0.016 eV in r²SCAN+rVV10 (1.4% of their mean size), by 0.009 eV or less in HSE06-D3(BJ) and RPBE (under 1%), and by 0.031 eV in rev-vdW-DF2 (3%). In the 38 quickest of 64 cases that were repeated whole, r²SCAN+rVV10's values differed by a median 0.013 eV (1%). But three of those searches ended with another path or site, and had values up to fourfold, or 1.5 eV, apart.", "In 97 random steps of this kind, searched with one potential, a second search with twice the tries found a path more than 0.1 eV lower, or one with no barrier, in 16, where barriers averaged 0.9 eV. Three slower ones hadn't ended, and neither search can find a mechanism that wasn't among its routes.", "In our DFT code, a finer k-mesh moved barriers and reaction energies by under 0.01 eV on average (under 1%), and by 0.17 eV at most.", "Energies are electronic ones, extrapolated to no smearing, with no zero-point, thermal or entropy terms and no spin–orbit coupling. They hold for this slab and coverage, and the slab's size wasn't varied for this case."], "doubts": ["Some of these results are doubtful; see the notes after them."], "reacting_bonds": {"site_and_mechanism": "at the grafted Sn, with the molecule's proton passed on by an OH bonded to one Si", "bonds_to_form": ["Sn112–N125", "H126–O105", "H109–C113"], "bonds_to_break": ["N125–H126", "O105–H109", "Sn112–C113"]}, "outcome": "Two saddles were found on the path.", "values": [{"quantity": "barrier", "definition": "The energy of saddle 1 less that of the adsorbed complex. It's the path's largest rise from a minimum to a later saddle. The path itself starts 0.49 eV above the latter, and no barrier between those two was calculated.", "eV": {"r²SCAN+rVV10": 1.54, "CCSD(T) on a cluster": 1.88, "HSE06-D3(BJ)": 1.78, "rev-vdW-DF2": 1.59, "RPBE": 1.9, "ωB97M-V on a cluster": 1.78}, "agreement": "The slab's 3 methods with dispersion span 0.24 eV, or 16% of r²SCAN+rVV10's value.", "zero_point_term_to_add_eV": {"r²SCAN+rVV10": -0.1}}, {"quantity": "saddle's energy from the gas", "definition": "The energy of saddle 1 less that of the reactants apart. It's negative where the saddle lies below the gas's level.", "eV": {"r²SCAN+rVV10": 0.85, "CCSD(T) on a cluster": 1.28, "HSE06-D3(BJ)": 1.11, "rev-vdW-DF2": 0.94, "RPBE": 1.59, "ωB97M-V on a cluster": 1.18}, "agreement": "The slab's 3 methods with dispersion agree on the sign, and span 0.26 eV, or 31% of r²SCAN+rVV10's value. RPBE, without dispersion, has the same sign as r²SCAN+rVV10.", "zero_point_term_to_add_eV": {"r²SCAN+rVV10": -0.02}}, {"quantity": "reverse barrier", "definition": "The energy of saddle 1 less that of intermediate 2. It's the largest such rise on the way back from the path's end. In CCSD(T) on a cluster, HSE06-D3(BJ), rev-vdW-DF2, RPBE and ωB97M-V on a cluster, another of the path's saddles or minima gives a larger value, which is the one given.", "eV": {"r²SCAN+rVV10": 1.63, "CCSD(T) on a cluster": 1.93, "HSE06-D3(BJ)": 1.8, "rev-vdW-DF2": 1.63, "RPBE": 2.09, "ωB97M-V on a cluster": 1.82}, "agreement": "The slab's 3 methods with dispersion span 0.17 eV, or 10% of r²SCAN+rVV10's value.", "zero_point_term_to_add_eV": {"r²SCAN+rVV10": -0.09}}, {"quantity": "adsorption energy", "definition": "The energy of the adsorbed complex less that of the reactants apart. It's negative where the gas binds, before it reacts. Only places near the reacting sites were searched.", "eV": {"r²SCAN+rVV10": -0.69, "CCSD(T) on a cluster": -0.6, "HSE06-D3(BJ)": -0.67, "rev-vdW-DF2": -0.65, "RPBE": -0.31, "ωB97M-V on a cluster": -0.6}, "agreement": "The slab's 3 methods with dispersion agree on the sign, and span 0.04 eV, or 6% of r²SCAN+rVV10's value. RPBE, without dispersion, has the same sign as r²SCAN+rVV10.", "zero_point_term_to_add_eV": {"r²SCAN+rVV10": 0.08}}, {"quantity": "reaction energy", "definition": "The energy of the products apart less that of the reactants apart. It's negative where the step releases energy. The surface after was relaxed from this path's end, and may not be in its lowest form.", "eV": {"r²SCAN+rVV10": -0.61, "CCSD(T) on a cluster": -0.51, "HSE06-D3(BJ)": -0.53, "rev-vdW-DF2": -0.57, "RPBE": -0.56, "ωB97M-V on a cluster": -0.51}, "agreement": "The slab's 3 methods with dispersion agree on the sign, and span 0.08 eV, or 13% of r²SCAN+rVV10's value. RPBE, without dispersion, has the same sign as r²SCAN+rVV10.", "zero_point_term_to_add_eV": {"r²SCAN+rVV10": 0.02}}, {"quantity": "reaction energy before anything leaves", "definition": "The energy of the path's end less that of the reactants apart.", "eV": {"r²SCAN+rVV10": -0.75, "CCSD(T) on a cluster": -0.65, "HSE06-D3(BJ)": -0.68, "rev-vdW-DF2": -0.69, "RPBE": -0.5, "ωB97M-V on a cluster": -0.64}, "agreement": "The slab's 3 methods with dispersion agree on the sign, and span 0.07 eV, or 9% of r²SCAN+rVV10's value. RPBE, without dispersion, has the same sign as r²SCAN+rVV10.", "zero_point_term_to_add_eV": {"r²SCAN+rVV10": 0.05}}, {"quantity": "desorption energy of what leaves", "definition": "The energy of the products apart less that of the path's end. It includes the surface's relaxation afterwards, and no barrier to it was searched for.", "eV": {"r²SCAN+rVV10": 0.14, "CCSD(T) on a cluster": 0.13, "HSE06-D3(BJ)": 0.15, "rev-vdW-DF2": 0.12, "RPBE": -0.06, "ωB97M-V on a cluster": 0.13}, "agreement": "The slab's 3 methods with dispersion agree on the sign, and span 0.03 eV, or 21% of r²SCAN+rVV10's value. RPBE, without dispersion, has the opposite sign to r²SCAN+rVV10.", "zero_point_term_to_add_eV": {"r²SCAN+rVV10": -0.03}}], "rate_constants": {"about": "log₁₀ of rates in s⁻¹ over one saddle at one site, by harmonic transition-state theory. Each takes its method's energies, and r²SCAN+rVV10's quantum vibrations of the atoms that the zero-point terms cover, with those under 50 cm⁻¹ raised to that. The spread is that of the methods with dispersion. It isn't the whole error, since tunnelling, other paths, anharmonic motion and the other atoms' entropy are left out. None is given where a barrier is too low for the theory, or from a molecule that the method binds by under 3kT. They haven't been checked against measurements, and aren't rates of growth or etching.", "tables": [{"of": "From the gas over saddle 1. It's for a free site and an ideal gas at 1 Torr, and holds while adsorbed molecules mostly desorb again. None is given where they would mostly fill the site.", "rates": [{"celsius": 100, "log10_per_second": {"r²SCAN+rVV10": -9.4, "CCSD(T) on a cluster": -15.2, "HSE06-D3(BJ)": -13.0, "rev-vdW-DF2": -10.6, "RPBE": -19.4, "ωB97M-V on a cluster": -13.8}, "spread_in_decades": 5.8}, {"celsius": 200, "log10_per_second": {"r²SCAN+rVV10": -7.1, "CCSD(T) on a cluster": -11.7, "HSE06-D3(BJ)": -9.9, "rev-vdW-DF2": -8.0, "RPBE": -15.0, "ωB97M-V on a cluster": -10.6}, "spread_in_decades": 4.6}, {"celsius": 300, "log10_per_second": {"r²SCAN+rVV10": -5.5, "CCSD(T) on a cluster": -9.3, "HSE06-D3(BJ)": -7.8, "rev-vdW-DF2": -6.3, "RPBE": -12.0, "ωB97M-V on a cluster": -8.4}, "spread_in_decades": 3.8}, {"celsius": 400, "log10_per_second": {"r²SCAN+rVV10": -4.4, "CCSD(T) on a cluster": -7.7, "HSE06-D3(BJ)": -6.4, "rev-vdW-DF2": -5.1, "RPBE": -10.0, "ωB97M-V on a cluster": -6.9}, "spread_in_decades": 3.3}]}, {"of": "From the adsorbed complex over saddle 1. The molecule can desorb instead, so this doesn't rank gases by how readily they react.", "rates": [{"celsius": 100, "log10_per_second": {"r²SCAN+rVV10": -7.9, "CCSD(T) on a cluster": -12.5, "HSE06-D3(BJ)": -11.2, "rev-vdW-DF2": -8.6, "RPBE": -12.8, "ωB97M-V on a cluster": -11.2}, "spread_in_decades": 4.6}, {"celsius": 200, "log10_per_second": {"r²SCAN+rVV10": -3.8, "CCSD(T) on a cluster": -7.4, "HSE06-D3(BJ)": -6.4, "rev-vdW-DF2": -4.4, "RPBE": -7.7, "ωB97M-V on a cluster": -6.4}, "spread_in_decades": 3.6}, {"celsius": 300, "log10_per_second": {"r²SCAN+rVV10": -1.1, "CCSD(T) on a cluster": -4.1, "HSE06-D3(BJ)": -3.3, "rev-vdW-DF2": -1.6, "RPBE": -4.3, "ωB97M-V on a cluster": -3.3}, "spread_in_decades": 3.0}, {"celsius": 400, "log10_per_second": {"r²SCAN+rVV10": 0.8, "CCSD(T) on a cluster": -1.8, "HSE06-D3(BJ)": -1.1, "rev-vdW-DF2": 0.3, "RPBE": -2.0, "ωB97M-V on a cluster": -1.1}, "spread_in_decades": 2.6}]}, {"of": "Backwards from intermediate 2 over saddle 1. The molecule can desorb instead, so this doesn't rank gases by how readily they react. In CCSD(T) on a cluster, HSE06-D3(BJ), rev-vdW-DF2 and RPBE another saddle or minimum gives a larger rise, so there the step is probably slower.", "rates": [{"celsius": 100, "log10_per_second": {"r²SCAN+rVV10": -10.4, "CCSD(T) on a cluster": null, "HSE06-D3(BJ)": null, "rev-vdW-DF2": null, "RPBE": null, "ωB97M-V on a cluster": null}}]}]}, "notes": ["Where two minima follow each other on the path, the saddle between them wasn't located. They can differ in conformation or in bonding.", "A separate search over sites and conformers found no product of this equation alone that lies more than 0.05 eV below this path's.", "HSE06-D3(BJ)'s exact exchange is on VASP's coarser grid (PRECFOCK = Fast). "], "states": {"about": "All of these are r²SCAN+rVV10's, unless a key names another method. An atom's number is its place in the cell, and a bonded neighbour is any atom within about 1.3 times the sum of the covalent radii, which at a saddle can be a mere contact. Energies count from the surface before the step, with any arriving gas far away. An imaginary wavenumber is from DFT's curvature along a direction that the optimiser's model gave, so its size is roughly a lower limit. Stiff vibrations are the harmonic ones above 1300 cm⁻¹, of the atoms around the reacting bonds alone. A slab's gap and edges are those of the whole thin slab at its k-points, surface states and underside included, so they aren't the material's own. Where a molecule has no bound empty level, its LUMO is a state of its box. The dipole is the whole cell's, and is positive where its positive end is on top. Bader's charges are from VASP's smooth valence density, in basins that critic2 found, and in tests lay up to 0.23 e from those of our DFT code (about 6% of Si's, and 10% of H's). ", "in_order": [{"state": "the surface before the step", "is": "a minimum", "lengths_Å": {"H109–C113": 3.01, "O105–H109": 0.97, "Sn112–C113": 2.14}, "stiff_vibrations_per_cm": [1444, 1448, 3034, 3129, 3135, 3667], "bonded_neighbours_Å": {"O105": "H109 0.97, Si82 1.63", "H109": "O105 0.97", "Sn112": "O98 2.04, C117 2.14, C113 2.14, C121 2.14", "C113": "H114 1.09, H115 1.09, H116 1.09, Sn112 2.14"}, "bader_charges_e": {"O105": -1.49, "H109": 0.69, "Sn112": 1.73, "C113": -0.36}, "gap_eV": {"r²SCAN+rVV10": 5.75, "HSE06-D3(BJ)": 6.49}, "band_edges_from_the_vacuum_eV": {"r²SCAN+rVV10": {"highest_filled": -6.98, "lowest_empty": -1.23}, "HSE06-D3(BJ)": {"highest_filled": -7.56, "lowest_empty": -1.07}}, "dipole_e_Å": 0.32}, {"state": "the arriving gas", "is": "a molecule of NH₃", "lengths_Å": {"N125–H126": 1.01}, "stiff_vibrations_per_cm": [1663, 1665, 3449, 3570, 3574], "bonded_neighbours_Å": {"N125": "H127 1.01, H126 1.01, H128 1.01", "H126": "N125 1.01"}, "bader_charges_e": {"N125": -1.23, "H126": 0.41}, "homo_lumo_gap_eV": {"r²SCAN+rVV10": 6.21, "HSE06-D3(BJ)": 6.75}}, {"state": "the adsorbed complex", "is": "a minimum off the path, the lowest that was found with the gas whole, which may lie at another site", "energy_eV": -0.69, "lengths_Å": {"N125–H126": 1.02, "N125–H109": 1.65, "H126–O104": 2.25}, "bonded_neighbours_Å": {"O104": "H108 0.97, Si81 1.63", "H109": "O105 1.02", "N125": "H128 1.01, H127 1.02, H126 1.02", "H126": "N125 1.02"}, "bader_charges_e": {"O104": -1.49, "H109": 0.67, "N125": -1.31, "H126": 0.48, "sum over the atoms from the gas": 0.07}, "gap_eV": {"r²SCAN+rVV10": 5.72, "HSE06-D3(BJ)": 6.4}, "dipole_e_Å": 0.58}, {"state": "the path's start", "is": "a minimum", "energy_eV": -0.2, "lengths_Å": {"Sn112–N125": 2.6, "H126–O105": 2.12, "H109–C113": 4.08, "N125–H126": 1.02, "O105–H109": 0.96, "Sn112–C113": 2.15}}, {"state": "saddle 1", "is": "a saddle", "energy_eV": 0.85, "lengths_Å": {"Sn112–N125": 2.27, "H126–O105": 2.25, "H109–C113": 1.41, "N125–H126": 1.02, "O105–H109": 1.2, "Sn112–C113": 2.48}, "angles_deg": {"H126–N125–Sn112": 108, "C113–Sn112–N125": 79, "N125–H126–O105": 119, "H109–O105–H126": 78, "O105–H109–C113": 173, "Sn112–C113–H109": 68}, "imaginary_wavenumber_per_cm": 1025, "bonded_neighbours_Å": {"O105": "H109 1.20, Si82 1.60", "H109": "O105 1.20", "Sn112": "O98 2.02, C121 2.15, C117 2.15, C113 2.48, N125 2.27", "C113": "H116 1.09, H114 1.10, H115 1.10, Sn112 2.48", "N125": "H127 1.01, H126 1.02, H128 1.03, Sn112 2.27", "H126": "N125 1.02"}, "bader_charges_e": {"O105": -1.51, "H109": 0.5, "Sn112": 1.96, "C113": -0.47, "N125": -1.3, "H126": 0.48}, "gap_eV": {"r²SCAN+rVV10": 4.92, "HSE06-D3(BJ)": 5.57}, "dipole_e_Å": 0.61}, {"state": "intermediate 1", "is": "a minimum", "energy_eV": -0.73, "lengths_Å": {"Sn112–N125": 2.41, "H126–O105": 2.63, "H109–C113": 1.09, "N125–H126": 1.02, "O105–H109": 2.78, "Sn112–C113": 3.68}, "other_bonds_since_the_reactants": "O105–Sn112 formed"}, {"state": "intermediate 2", "is": "a minimum", "energy_eV": -0.78, "lengths_Å": {"Sn112–N125": 2.39, "H126–O105": 2.58, "H109–C113": 1.09, "N125–H126": 1.02, "O105–H109": 2.69, "Sn112–C113": 5.07}, "bonded_neighbours_Å": {"O105": "Si82 1.60, Sn112 2.09", "H109": "C113 1.09", "Sn112": "O98 2.00, O105 2.09, C121 2.15, C117 2.16, N125 2.39", "C113": "H114 1.09, H116 1.09, H115 1.09, H109 1.09", "N125": "H127 1.02, H126 1.02, H128 1.02, Sn112 2.39", "H126": "N125 1.02"}, "bader_charges_e": {"O105": -1.51, "H109": 0.01, "Sn112": 2.07, "C113": 0.04, "N125": -1.28, "H126": 0.48}, "gap_eV": {"r²SCAN+rVV10": 4.86, "HSE06-D3(BJ)": 5.52}, "dipole_e_Å": 0.49, "other_bonds_since_the_reactants": "O105–Sn112 formed"}, {"state": "saddle 2", "is": "a saddle", "energy_eV": -0.39, "lengths_Å": {"Sn112–N125": 2.17, "H126–O105": 1.7, "H109–C113": 1.09, "N125–H126": 1.05, "O105–H109": 2.51, "Sn112–C113": 5.08}, "angles_deg": {"H126–N125–Sn112": 96, "C113–Sn112–N125": 75, "N125–H126–O105": 139, "H109–O105–H126": 108, "O105–H109–C113": 161, "Sn112–C113–H109": 45}, "bonded_neighbours_Å": {"O105": "Si82 1.58", "H109": "C113 1.09", "Sn112": "O98 1.95, C121 2.12, C117 2.14, N125 2.17", "C113": "H114 1.09, H115 1.09, H116 1.09, H109 1.09", "N125": "H127 1.01, H128 1.03, H126 1.05, Sn112 2.17", "H126": "N125 1.05"}, "bader_charges_e": {"O105": -1.55, "H109": 0.04, "Sn112": 1.96, "C113": 0.03, "N125": -1.37, "H126": 0.56}, "gap_eV": {"r²SCAN+rVV10": 5.08, "HSE06-D3(BJ)": 5.94}, "dipole_e_Å": 0.92}, {"state": "the path's end", "is": "a minimum", "energy_eV": -0.75, "lengths_Å": {"Sn112–N125": 2.06, "H126–O105": 1.02, "H109–C113": 1.09, "N125–H126": 1.67, "O105–H109": 2.53, "Sn112–C113": 5.66}, "bonded_neighbours_Å": {"O105": "H126 1.02, Si82 1.61", "H109": "C113 1.09", "Sn112": "O98 1.97, N125 2.06, C121 2.13, C117 2.14", "C113": "H114 1.09, H115 1.09, H116 1.09, H109 1.09", "N125": "H127 1.02, H128 1.02, Sn112 2.06", "H126": "O105 1.02"}, "bader_charges_e": {"O105": -1.51, "H109": 0.02, "Sn112": 1.9, "C113": 0.04, "N125": -1.37, "H126": 0.67}, "gap_eV": {"r²SCAN+rVV10": 5.61, "HSE06-D3(BJ)": 6.3}, "dipole_e_Å": 0.7}, {"state": "the surface after the step", "is": "a minimum", "lengths_Å": {"Sn112–N125": 2.06, "H126–O105": 1.01, "N125–H126": 1.68}, "stiff_vibrations_per_cm": [1553, 2771, 3456, 3545], "bonded_neighbours_Å": {"O105": "H126 1.01, Si82 1.61", "Sn112": "O98 1.97, N125 2.06, C121 2.13, C117 2.13", "N125": "H127 1.02, H128 1.02, Sn112 2.06", "H126": "O105 1.01"}, "bader_charges_e": {"O105": -1.51, "Sn112": 1.9, "N125": -1.38, "H126": 0.66}, "gap_eV": {"r²SCAN+rVV10": 5.62, "HSE06-D3(BJ)": 6.31}, "band_edges_from_the_vacuum_eV": {"r²SCAN+rVV10": {"highest_filled": -6.65, "lowest_empty": -1.03}, "HSE06-D3(BJ)": {"highest_filled": -7.33, "lowest_empty": -1.02}}, "dipole_e_Å": 0.68}, {"state": "the leaving gas", "is": "a molecule of CH₄", "lengths_Å": {"H109–C113": 1.09}, "bonded_neighbours_Å": {"H109": "C113 1.09", "C113": "H109 1.09, H114 1.09, H116 1.09, H115 1.09"}, "bader_charges_e": {"H109": -0.01, "C113": 0.12}, "homo_lumo_gap_eV": {"r²SCAN+rVV10": 9.67, "HSE06-D3(BJ)": 10.15}}]}, "structures": {"about": "Positions in Å of the reacting groups and the atoms that hold them, with the vacuum along +z. The slab is periodic in its plane, so two bonded atoms may be printed a cell apart. The minima and saddles are r²SCAN+rVV10's.", "the path's start": "Si82 3.40 2.77 12.78; O98 3.28 -1.44 13.86; O105 3.16 2.15 14.28; H109 3.23 2.79 14.99; Sn112 2.91 -2.03 15.78; C113 1.66 -0.55 16.72; H114 2.17 0.41 16.84; H115 1.33 -0.90 17.70; H116 0.77 -0.42 16.09; C117 4.56 -3.07 16.67; C121 1.51 -3.63 15.31; N125 4.66 -0.11 15.82; H126 4.27 0.59 15.20; H127 4.92 0.34 16.69; H128 5.52 -0.46 15.38", "saddle 1": "Si82 3.28 2.75 12.78; O98 3.50 -1.42 13.93; O105 2.90 1.95 14.11; H109 2.81 1.80 15.30; Sn112 2.97 -0.51 15.66; C113 2.58 1.71 16.68; H114 3.18 2.61 16.84; H115 2.78 1.10 17.57; H116 1.52 1.98 16.73; C117 3.81 -1.72 17.23; C121 0.84 -0.81 15.56; N125 5.00 0.46 15.38; H126 4.92 1.13 14.62; H127 5.31 0.95 16.22; H128 5.70 -0.24 15.11", "saddle 2": "Si82 3.32 2.65 12.83; O98 3.27 -1.31 13.77; O105 3.05 1.88 14.18; H109 1.94 3.67 15.55; Sn112 3.20 -0.52 15.55; C113 1.44 4.18 16.38; H114 1.34 5.24 16.16; H115 2.04 4.06 17.29; H116 0.46 3.74 16.55; C117 3.99 -2.13 16.71; C121 1.39 0.30 16.28; N125 4.95 0.76 15.54; H126 4.53 1.51 14.93; H127 5.24 1.14 16.44; H128 5.72 0.26 15.11", "the path's end": "Si82 3.36 2.74 12.80; O98 3.20 -1.36 13.78; O105 3.00 2.10 14.24; H109 1.54 3.45 15.81; Sn112 3.64 -1.31 15.69; C113 0.81 3.50 16.61; H114 0.53 4.54 16.80; H115 1.24 3.08 17.52; H116 -0.08 2.93 16.34; C117 4.85 -3.01 16.11; C121 1.75 -1.00 16.63; N125 4.60 0.52 15.70; H126 3.66 1.52 14.74; H127 4.65 0.94 16.62; H128 5.55 0.40 15.37"}, "notes_on_the_results": {"doubts": ["The path's start lies 0.49 eV above the adsorbed complex. No path up to it was converged, so a higher saddle may lie there. Or a much easier way may start from that complex."]}, "run_times": ["search for the lowest product with the learned potential PET-MAD and D3(BJ), 2 runs (128 to 129 atoms): 653 to 725 s each on 16 vCPUs (AMD EPYC).", "first guesses at the step's saddles with the learned potential PET-MAD and D3(BJ), 2 runs (128 to 129 atoms): 431 to 587 s each on 16 vCPUs (AMD EPYC).", "relaxations with a learned potential, and not DFT, 3 runs (123 to 128 atoms): 37 to 63 s each on one shared H100.", "checks of the proposed structures with the learned potential PET-MAD and D3(BJ), 3 runs (128 to 129 atoms): 35 to 1,268 s each on 8 vCPUs (AMD EPYC, Intel Xeon).", "search for the step's paths with the learned potential PET-MAD and D3(BJ) (128 atoms): 6,455 s on 16 vCPUs (AMD EPYC).", "searches for saddles and their ends with a learned potential, and not DFT, 3 runs (128 atoms): 43 to 207 s each on one shared H100.", "single points of a molecule or a capped cluster in HSE06-D3(BJ), ωB97M-V, r²SCAN+rVV10, in a triple-zeta basis, in PySCF, 9 runs (4 to 25 atoms): 7 to 242 s each on 8 vCPUs (AMD EPYC, Intel Xeon).", "CCSD(T) of a molecule or a capped cluster in a triple-zeta basis, with MP2 in a quadruple-zeta one, in PySCF, 7 runs (20 to 25 atoms): 554 to 1,655 s each on 16 vCPUs (AMD EPYC, Intel Xeon).", "CCSD(T) of a molecule or a capped cluster in a triple-zeta basis, with MP2 in a quadruple-zeta one, in PySCF, 2 runs (4 to 5 atoms): 7 to 9 s each on 8 vCPUs (AMD EPYC, Intel Xeon)."]}